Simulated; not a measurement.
{"formula": "La6WO12", "space_group": "R-3", "property": "pair of antisites", "of": {"defect": "La and W on each other's sites", "charge": 0}, "method": {"name": "r²SCAN supercell, relaxed in a fixed cell", "program": "dft", "known_error": "It wasn't checked against measurement; in our tests larger cells changed it by up to 0.52 eV, and may change it by more where the two atoms aren't neighbours or leave their sites."}, "notes": ["Two nearby atoms of unlike elements, from among La and W, were exchanged in a supercell of 76 atoms that repeats every 10.3 Å, and all atoms were relaxed in the fixed cell.", "Only the neutral defect was calculated, though in a crystal with a gap a charged one may cost less.", "The values leave out spin–orbit coupling.", "The remaining notes are on the crystal's structure and ground state.", "In a wide-gap oxide of Ti, V, Nb, Ta, Mo or W, the gap in r²SCAN is typically 0 to 15% below the measured edge of absorption, by our tests."], "structure": {"cell": {"a": 10.305, "c": 9.935}, "sites": [["La", "18f", 0.0477, 0.7916, 0.6487], ["W", "3a", 0, 0, 0], ["O", "18f", 0.0372, 0.8095, 0.4045], ["O", "18f", 0.04, 0.8649, 0.8937]], "relaxed_in": "r²SCAN", "starting_structure": "a calculated one from the Alexandria database"}, "values": {"energy_to_exchange_two_nearby_atoms_eV": 1.76}, "ground_state": {"method": "r²SCAN", "program": "dft", "energy_above_hull_meV_per_atom": 0, "magnetic_order": "none"}, "notes_on_the_results": {"notes": ["The cheapest pair is La–W (4.25 Å), whose exchange takes 1.76 eV.", "The mean distance to the atoms that were nearest to each site goes from 2.42 to 1.97 Å with W on La's site (5 O, which end at 1.88 to 2.13 Å) and from 1.95 to 2.43 Å with La on W's site (6 O, which end at 2.34 to 2.73 Å). The distances that shorten by 0.4 Å or more, to under 3.6 Å, are 2 O–W from 2.59 to 1.87 Å, 2 O–W from 2.37 to 1.91 Å, 1 O–O from 3.50 to 2.56 Å, 2 O–O from 3.14 to 2.58 Å, 1 O–O from 3.33 to 2.59 Å, 1 O–O from 3.61 to 2.92 Å and 5 more, which may include new bonds. In all, 2 O move by 0.8 to 0.9 Å.", "The crystal's gap in r²SCAN is 3.59 eV, and the swap leaves no level deep in it, and no free electrons or holes. Its empty levels lie down to about 0.2 eV under the conduction band.", "A learned potential (PET-OMat) gave DFT its first guesses. It also pushed the atoms around this pair to look for other minima, and the lowest that it reached in that way led DFT to a higher form. Also relaxed: La–W (3.76 Å), 0.14 eV higher; La–W (4.25 Å) from a pushed guess, 0.26 eV higher."]}, "run_times": {"this_property": ["The learned potential PET-OMat, relaxations of a supercell with an antisite pair (76 atoms, 2 defect positions): 73 s on 16 vCPUs (AMD EPYC).", "r²SCAN relaxation in a fixed cell, 2 runs (76 atoms, 2×2×2 k-mesh): 38 s (6 steps) and 52 s (7 steps) on 16 vCPUs.", "r²SCAN relaxation in a fixed cell, 2 runs (76 atoms, 2×2×2 k-mesh, 6 steps): 4 s each on one H100 GPU.", "r²SCAN single point, 4 runs (76 atoms): from 42 s (2×2×2 k-mesh, spin-polarised) to 2.6 min (16 k-points) on 16 vCPUs, summing to 5.8 min.", "r²SCAN single point, 5 runs: from 7 s (19 atoms, 32 k-points) to 6.1 min (76 atoms, 16 k-points) on 4 vCPUs, summing to 12 min.", "r²SCAN single point (76 atoms, 2×2×2 k-mesh, spin-polarised): 4 s on one H100 GPU.", "Together these used 3.1 vCPU-hours and 12 s of an H100.", "Its runs, timed or not, include those on the perfect crystal."]}}